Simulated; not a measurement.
{"formula": "Tl6WO12", "space_group": "R-3", "property": "Bader charges", "method": {"name": "r²SCAN, with Bader's analysis of the density", "program": "our DFT code", "known_error": "In our tests on over 100 crystals, our DFT code's and VASP's mean charges of an element differed by 0.01 e in the median, and by about 0.3 e at most, in perchlorates, where our DFT code's match a calculation with all the electrons."}, "notes": ["Sites are numbered by element in the order of the structure's list, and are given only where an element's atoms differ by 0.05 e or more.", "A Bader charge is not an oxidation state: in a salt it's usually smaller, and in an alloy it also counts how the atoms share the space.", "Our own script averages the atoms' charges, and gives any maximum of the density on a bond between two like atoms of a non-metal or metalloid to those atoms.", "The values leave out spin–orbit coupling."], "structure": {"cell": {"a": 9.77, "c": 9.399}, "sites": [["Tl", "18f", 0.0415, 0.2555, 0.6516], ["W", "3a", 0, 0, 0], ["O", "18f", 0.0199, 0.2225, 0.3969], ["O", "18f", 0.0247, 0.1748, 0.8861]], "relaxed_in": "r²SCAN", "starting_structure": "a calculated one from the Materials Project"}, "values": {"mean_charges_e": {"Tl": 1.67, "W": 3.15, "O": -1.1}, "charges_of_unlike_sites_e": {"O1": -1.04, "O2": -1.16}, "mean_basin_volumes_Å3": {"Tl": 15.8, "W": 8.7, "O": 13.0}}, "ground_state": {"method": "r²SCAN", "program": "our DFT code", "energy_above_hull_meV_per_atom": 0, "magnetic_order": "none"}, "notes_on_the_results": {"notes": ["The remaining notes are on the crystal's structure and ground state.", "At its size, the gap in r²SCAN is typically 20 to 40% too narrow, by our tests, and can be under half the real one."]}, "run_times": {"this_property": ["Our DFT code, r²SCAN single point with Bader charges (19 atoms, 160 k-points): 39 s on 4 vCPUs (Intel Xeon)."]}}